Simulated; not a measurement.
{"formula": "Lu2SiO5", "space_group": "P2_1/c", "property": "point defect", "of": {"defect": "Mg on Lu's site", "site": ["Lu", "4e", 0.0328, 0.1187, 0.2296]}, "method": {"name": "r²SCAN supercell at one k-point, searched from several starting structures in PBEsol, corrected for its size, and set against HSE06's band edges", "program": "VASP 6.6.1, with our DFT code for the band edges and the permittivity, and pydefect 0.10.1 for the correction", "known_error": "Twenty-four acceptors' levels were 0.26 eV from measured ones on average, and mostly too deep, and localised holes were up to 0.8 eV too deep; formation energies were 0.5 eV off for Schottky and Frenkel pairs, nearly all in halides, and a like calculation of neutral oxygen vacancies was 0.8 eV off."}, "notes": ["Charges from +1 to −1 were calculated, in a supercell of 128 atoms whose images lie 12.1 Å apart. There, at one mean-value k-point, away from Γ, VASP relaxed eleven defect structures with PBEsol, and then, with r²SCAN, the best at each charge that the defect held. A relaxation stops, often at its first step in the second functional, once it is predicted to gain under 4 meV more in the first or 8 meV in the second, and that gain is counted. One that runs out of steps may have up to 50 meV left. The size correction (after Kumagai and Oba) uses a static permittivity of 10.6 to 12.7 by axis. Of two sites it is on the one that is lowest at a charge of −1, by 0.47 eV in PBEsol. Its other charges were started only there, and on another site its levels may differ.", "The remaining notes are on the crystal's structure and ground state.", "A real form can lie above another if it is made at high pressure or temperature. DFT can also misrank two forms, as r²SCAN puts rutile above anatase, and hcp Co above bcc.", "The gap in r²SCAN is typically 20 to 30% too narrow, by our tests."], "caution": "Some of these results are doubtful; see the notes after them.", "values": {"host_band_gap_eV": 6.35, "stable_charges": [0, -1], "further_charges_may_be_stable": true, "transition_levels": [{"charges": "0/-1", "above_valence_band_eV": 0.98, "below_conduction_band_eV": 5.37, "kind": "hole localised at the defect"}], "formation_energy_with_fermi_level_at_valence_band_top_eV": {"+1": 2.04, "0": 1.94, "-1": 2.91}, "formation_energy_with_fermi_level_in_mid_gap_eV": -0.26, "growth_for_these_energies": {"favours_the_defect": "most", "chemical_potentials_from_elements_at_0_K_eV": {"Mg": -4.89, "Lu": -8.0}, "in_equilibrium_with": ["the phases into which the crystal would decompose, in its place", "O₂ gas at 1000 K and 1 bar", "solid Lu₂O₃ from the Materials Project", "solid Lu₆Si₄O₁₇ (structure by analogy)", "solid Mg₂SiO₄ from the Materials Project"]}, "unpaired_electrons": {"0": 1, "-1": 0}, "capture_of_a_carrier": {"charge_before": 0, "captures": "electron", "zero_phonon_line_eV": 5.37, "relaxation_energy_eV": 1.5, "mean_phonon_energy_meV": 48, "huang_rhys_factor": 30.9, "classical_barrier_to_nonradiative_capture_eV": 2.5, "emission_peak_if_radiative_eV": 3.87, "emission_width_at_300_K_eV": 0.74}}, "structure": {"cell": {"a": 9.044, "b": 6.636, "c": 6.609, "beta": 101.55}, "sites": [["Lu", "4e", 0.0328, 0.1187, 0.2296], ["Lu", "4e", 0.3557, 0.141, 0.0082], ["Si", "4e", 0.2978, 0.5966, 0.0002], ["O", "4e", 0.1081, 0.1216, 0.925], ["O", "4e", 0.1152, 0.6455, 0.9769], ["O", "4e", 0.2884, 0.0599, 0.3023], ["O", "4e", 0.3565, 0.0632, 0.6842], ["O", "4e", 0.3993, 0.704, 0.5031]], "relaxed_in": "r²SCAN", "starting_structure": "a measured one from the Crystallography Open Database"}, "ground_state": {"method": "r²SCAN", "program": "our DFT code", "energy_above_hull_meV_per_atom": 19, "magnetic_order": "none"}, "notes_on_the_results": {"notes": ["Aligned by the mean electrostatic potential, HSE06's valence-band top lies 0.83 eV below r²SCAN's, and its conduction-band bottom 0.29 eV above r²SCAN's, whose gap is 5.22 eV with the supercell's settings. Unless it is said below, a deep level stays put while those edges move, so its depth changes by that edge's shift.", "At the level (0/−1) the hole is localised on a single O (one with 3 Lu and 1 Mg neighbours). Its energy is taken from the orbital that it empties, in the distorted cell with that orbital filled, since r²SCAN would spread it out, and moves with the valence-band top from r²SCAN to HSE06. It isn't known whether the defect can turn positive, since no starting structure put a second hole into the first one's distortion.", "At a charge of −1, it has 5 O at 2.05 to 2.22 Å, where Lu had 7 O at 2.17 to 2.57 Å (of which 2 O are now 2.88 to 3.02 Å away), and lies 0.3 Å off the site. At a charge of 0 the defect has the localised hole. 62% of its orbital is on one O, with 18% on another O nearby. The first O's bond to Mg, of 2.08 Å, lengthens by 1.04 Å, and its 3 bonds to Lu, of 2.15 Å, lengthen by between 0.01 and 0.07 Å. The O moves 0.52 Å relative to those neighbours.", "At a charge of +1 it or the atoms near it can rearrange, but the best such structure that was found misses being stable by 0.11 eV where it comes nearest: it has 5 O at 1.92 to 2.21 Å, where Lu had 7 O at 2.17 to 2.57 Å (of which 2 O are now 2.63 to 3.05 Å away), and lies 0.6 Å off the site, and one O atom has moved 1.1 Å towards the defect's site, and two O have formed a bond of 1.53 Å.", "These energies put the crystal 8 meV per atom above its competing phases of other formulas, which is within the functional's error, so it is taken as level with them, which narrows the chemical potentials' range or fixes them.", "At a charge of 0 the defect can capture an electron from the conduction-band bottom, which frees 5.37 eV. The atoms then move, by 5.2 amu^½ Å in mass-weighted distance, and give 1.50 eV to phonons, so the emission peaks at 3.87 eV. Of that relaxation, 0.31 eV is the correction for the cell's size, mostly for the ions' polarisation beyond it. The motion and its forces are only those within the cell. By the forces that set off that motion, the phonons' mean energy is 48 meV, and so the Huang–Rhys factor is 31. That makes the band 0.63 eV wide at half its height in the cold, and 0.74 eV at 300 K. The two states' parabolas cross 2.5 eV up, which is the classical barrier to capture without light. Any error in HSE06's gap passes into these energies. Stiff modes rule the phonons' mean energy, so the Huang–Rhys factor is a lower bound. In our tests in GaN, this method's emission peaks were 0.15 to 0.9 eV too low.", "By this method a hole also traps itself in the perfect crystal, by 0.69 eV, so no more than the rest of its depth binds it to the defect.", "O₂ is taken as no richer than at 1000 K and 1 bar, and all else is at 0 K. With the Fermi level less than 3.43 eV below the conduction-band bottom its energy is below zero, so it would form until it had pushed the Fermi level back.", "Only the nearest neighbours are listed, so longer bonds may be left out. HSE06 often makes so wide a gap too narrow, by a few tenths of an eV or, in the widest, by over 2 eV, so levels may lie further from one edge or both than is given, and one just inside the true gap may be missed. The edges' error also passes into the formation energies of charged states, and of those with a shallow or localised carrier.", "The remaining notes are on the crystal's structure and ground state.", "The crystal lies 19 meV per atom above another structure of this formula, a measured one (COD 2300211) in space group C2/c."]}, "run_times": {"this_property": ["Our DFT code, r²SCAN single point (32 atoms, 24 k-points): 24 s on 4 vCPUs (AMD EPYC).", "Our DFT code, HSE06 single point with band energies (32 atoms, 18 k-points, bands at 2 k-points): 2.9 min on 16 vCPUs (AMD EPYC).", "Our DFT code, r²SCAN single point with band energies (32 atoms, 54 k-points, bands at 4 k-points): 13 s on 16 vCPUs (AMD EPYC).", "Our DFT code, r²SCAN DFPT Γ-point phonons, permittivity and Born charges with their ground state (32 atoms, 24 k-points, further k-points of its own for the field's response): 2.2 min on 16 vCPUs (AMD EPYC).", "pydefect, finite-size charge corrections, 21 runs: 2 to 9 s each on 4 vCPUs, summing to 93 s.", "Its runs, timed or not, include those on the perfect crystal, and any on an element, but not those behind its hull of competing phases."]}}